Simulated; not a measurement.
{"formula": "IrSe2F", "space_group": "C2/m", "property": "relaxed structure and formation energy", "method": {"name": "r²SCAN", "program": "dft", "known_error": "On compounds other than oxides and halides in our tests, it missed measured formation enthalpies by 0.06 eV per atom and volumes by 1.6% on average. Its competing phases and elements may have used any of our builds. Put on one zero, their energies agreed within 0.13 meV per atom in nine of ten, but about one magnetic run in fifty ended in another state."}, "notes": ["A learned potential took the relaxation's first steps, and DFT finished it. No distortion of lower symmetry was looked for, except any that an order of spins or orbitals brings, so the crystal may be unstable against one.", "The values with spin–orbit coupling rest on a further run, with no atom moved. All the others leave it out.", "The hull is built from a list of measured and predicted phases of these elements, in the same method. Most of those were relaxed by a learned potential and then loosely by DFT, which in a few left the potential's cell as it was.", "In our tests the cohesive energies of 22 transition metals missed by 0.4 eV per atom on average, and a compound carries its elements' errors in proportion.", "The formation energy is relative to fcc Ir, trigonal Se and F₂ molecules.", "Our list of phases has no other structure of this formula, so none was compared."], "caution": "Some of these results are doubtful; see the notes after them.", "values": {"formation_energy_eV_per_atom": -0.802, "energy_above_hull_meV_per_atom": 34, "cohesive_energy_eV_per_atom": 4.07, "band_gap_eV": 0.4, "gap_is_direct": false, "least_direct_gap_eV": 0.89, "density_g_per_cm3": 8.16, "volume_Å3_per_atom": 18.79, "magnetic_order": "none", "formation_energy_with_spin_orbit_eV_per_atom": -0.801, "band_gap_with_spin_orbit_eV": 0.41, "least_direct_gap_with_spin_orbit_eV": 0.87, "dimensions_of_bonding": 3, "is_polar": false, "nearest_neighbours_Å": {"Ir–F": 2.14, "Ir–Se": 2.39}, "neighbours": {"Ir": "2 F at 2.14 Å (75° apart) and 4 Se (2 at 2.39 and 2 at 2.48 Å) [IrF₂Se₄ octahedron, uneven bonds, angles 75 to 95°]", "Se": "2 Ir at 2.39 and 2.48 Å and 1 Se at 2.55 Å", "F": "2 Ir at 2.14 Å (105° apart)"}, "shortest_distances_of_other_pairs_Å": {"Ir–Ir": 3.4}, "lowest_mixture_of_other_formulas": [{"formula": "IrSe2", "space_group": "Pnma", "share_of_atoms": 0.656, "formation_energy_eV_per_atom": -0.416, "structure_is_from": "the Materials Project"}, {"formula": "SeF4", "space_group": "P2_12_12_1", "share_of_atoms": 0.312, "formation_energy_eV_per_atom": -1.802, "structure_is_from": "the Materials Project"}, {"formula": "Ir", "share_of_atoms": 0.031}], "energy_above_that_mixture_meV_per_atom": 34}, "structure": {"cell": {"a": 6.449, "b": 10.098, "c": 4.635, "beta": 95.23}, "sites": [["Ir", "4g", 0, 0.1685, 0], ["Se", "8j", 0.1952, 0.328, 0.291], ["F", "4i", 0.1374, 0, 0.2235]], "relaxed_in": "r²SCAN", "before_relaxation": {"source": "a calculated one from the Alexandria database", "space_group": "C2/m", "cell": {"a": 6.493, "b": 10.217, "c": 4.687, "beta": 95.06}, "sites": [["Ir", "4g", 0, 0.1689, 0], ["Se", "8j", 0.195, 0.3279, 0.2897], ["F", "4i", 0.1393, 0, 0.2234]]}}, "notes_on_the_results": {"notes": ["With a gap as narrow as this crystal's, r²SCAN can put the wrong valley lowest, as it does in Ge.", "Through its 4 Se and 2 F, Ir shares edges with 3 Ir.", "No moments survive from a start with parallel spins.", "The band gap is indirect, from a point near k = (0.43, 0.02, 0.31) to the zone-boundary point k = (0, 1, 0.5). The least direct gap lies at a point near k = (0.44, 0, 0.28). Here k is in the reciprocal axes of the conventional cell.", "In r²SCAN, a gap as narrow as this crystal's is often half the real one, or less."]}, "run_times": {"relaxation_and_ground_state": ["The learned potential PET-MAD, first guess at the structure, which DFT may not use (8 atoms): 11 s on 4 vCPUs (AMD EPYC).", "r²SCAN single point, 3 runs (8 atoms): from 11 s (75 k-points, spin-polarised) to 17 s (256 k-points) on 4 vCPUs (AMD EPYC), summing to 39 s.", "r²SCAN relaxation (8 atoms, 120 k-points, 8 steps): 10 s on 16 vCPUs (AMD EPYC).", "r²SCAN single point with band energies (8 atoms, 160 k-points, bands at 223 k-points): 11 s on 16 vCPUs (AMD EPYC).", "r²SCAN single point with band energies, 2 runs (8 atoms, 160 k-points): 15 s (bands at 40 k-points) and 17 s (bands at 35 k-points) on 4 vCPUs (AMD EPYC).", "r²SCAN+SOC single point with band energies (8 atoms, 96 k-points, bands at 14 k-points): 12 s on 16 vCPUs (AMD EPYC).", "Together these used 14 vCPU-minutes."]}}